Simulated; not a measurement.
{"formula": "LiCa2SiN3", "space_group": "P2_1/c", "property": "Seebeck coefficient against doping and temperature", "of": {"carriers": "holes"}, "method": {"name": "Boltzmann equation at a constant relaxation time, on HSE06's bands with spin–orbit coupling, as our own script fitted them to its levels and r²SCAN's", "program": "The DFT code and BoltzTraP2 26.3.1", "known_error": "In our only tests with gaps over 1 eV in r²SCAN, on three oxides and TiCoSb, whose gaps reach 2.2 eV, it fell short of all 14 measured coefficients, typically by a third. Our checks add no k-points between the lines that a note describes, so a value can occasionally be off by several times what they show, above all where many bands cross near an edge, as in a supercell."}, "notes": ["Each mass is that of one parabolic band with as many holes and the same conductivity or Seebeck coefficient.", "The values without an axis are for grains of all orientations side by side. In so low a symmetry the axes are the conductivity's principal ones, which are found anew at each doping and temperature.", "While one sign of carrier conducts, the coefficient depends on how the relaxation time changes with energy, and not on its length. The second set of values has scattering in proportion to the density of states, which in doped crystals missed measurements by more, nearly always falling short, and sometimes had the wrong sign.", "Doping only moves the Fermi level in the static crystal's bands, which is crude at 10²¹ per cm³. Phonon drag and polarons are left out, and whether the crystal can be so doped or so heated isn't calculated.", "The remaining notes are on the crystal's structure and ground state.", "The gap in r²SCAN is typically 20 to 30% too narrow, by our tests."], "caution": "Some of these results are doubtful; see the notes after them.", "values": {"net_doping_per_cm3": [1e+18, 1e+19, 1e+20, 1e+21], "seebeck_coefficient_microvolt_per_K": {"300 K": [745, 546, 349, 159], "600 K": [796, 598, 399, 200], "900 K": [822, 623, 425, 225]}, "seebeck_coefficient_with_scattering_by_density_of_states_microvolt_per_K": {"300 K": [679, 481, 287, 119], "600 K": [775, 577, 379, 188], "900 K": [819, 621, 423, 227]}, "seebeck_coefficient_by_axis_microvolt_per_K": {"best conducting": {"300 K": [738, 540, 342, 149], "600 K": [787, 589, 390, 190], "900 K": [815, 617, 418, 219]}, "second": {"300 K": [754, 556, 361, 179], "600 K": [814, 615, 417, 218], "900 K": [834, 636, 437, 236]}, "third": {"300 K": [755, 556, 359, 164], "600 K": [798, 600, 401, 199], "900 K": [822, 623, 425, 224]}}, "conductivity_over_relaxation_time_1e18_per_ohm_m_s": {"300 K": [0.0077, 0.077, 0.76, 6.8], "600 K": [0.0052, 0.052, 0.52, 4.7], "900 K": [0.0039, 0.039, 0.39, 3.6]}, "conductivity_over_relaxation_time_by_axis_1e18_per_ohm_m_s": {"best conducting": {"300 K": [0.014, 0.14, 1.4, 12], "600 K": [0.0088, 0.088, 0.87, 7.9], "900 K": [0.0064, 0.064, 0.63, 5.9]}, "second": {"300 K": [0.0057, 0.057, 0.56, 5.2], "600 K": [0.0044, 0.044, 0.44, 4.2], "900 K": [0.0036, 0.036, 0.35, 3.4]}, "third": {"300 K": [0.0034, 0.034, 0.34, 3.1], "600 K": [0.0024, 0.024, 0.24, 2.2], "900 K": [0.0018, 0.018, 0.18, 1.7]}}, "fermi_level_below_the_valence_band_top_eV": {"300 K": [-0.16, -0.1, -0.04, 0.03], "600 K": [-0.38, -0.26, -0.14, -0.02], "900 K": [-0.62, -0.44, -0.26, -0.07]}, "conductivity_mass_in_electron_masses": {"300 K": [3.7, 3.7, 3.7, 4.2], "600 K": [5.4, 5.4, 5.5, 5.9], "900 K": [7.2, 7.2, 7.2, 7.7]}, "seebeck_mass_in_electron_masses": {"300 K": [7.0, 7.0, 7.0, 6.6], "600 K": [5.2, 5.2, 5.2, 4.8], "900 K": [4.2, 4.2, 4.2, 4.0]}, "highest_power_factor_over_relaxation_time_1e10_W_per_m_K2_s": {"300 K": 17, "600 K": 19, "900 K": 18}, "doping_at_that_power_factor_per_cm3": {"300 K": 8e+20, "600 K": 1e+21, "900 K": 1e+21}, "seebeck_coefficient_at_that_power_factor_microvolt_per_K": {"300 K": 180, "600 K": 200, "900 K": 225}, "gap_of_these_bands_eV": 4.01}, "structure": {"cell": {"a": 6.214, "b": 5.935, "c": 9.608, "beta": 95.21}, "sites": [["Li", "4e", 0.1698, 0.1365, 0.0861], ["Ca", "4e", 0.0863, 0.6913, 0.169], ["Ca", "4e", 0.4457, 0.1313, 0.8413], ["Si", "4e", 0.3469, 0.5989, 0.9246], ["N", "4e", 0.2362, 0.0254, 0.275], ["N", "4e", 0.2382, 0.6374, 0.4512], ["N", "4e", 0.3562, 0.069, 0.5797]], "relaxed_in": "r²SCAN", "starting_structure": "a calculated one from the Materials Cloud three-dimensional crystals database, as copied in the data set Massive Atomic Diversity"}, "ground_state": {"method": "r²SCAN", "program": "dft", "energy_above_hull_meV_per_atom": 49, "magnetic_order": "none"}, "notes_on_the_results": {"notes": ["The bands are r²SCAN's, corrected by a fit to HSE06's own levels at 48 k-points. Near the edges the fit misses a point that is left out of it by about 10 meV, on average.", "The bands have a gap of 4.01 eV, against a gap of 3.31 eV in r²SCAN with spin–orbit coupling.", "Within 0.3 eV of their top, the valence bands have maxima at a point near k = (0, 0.37, 0) (2 valleys), at the zone-boundary point k = (0.5, 0, −0.5) (one valley, 0.05 eV lower), at a point near k = (0.5, 0.3, 0) (2 valleys, 0.21 eV lower) and at Γ (one valley, 0.27 eV lower). Here k is in the reciprocal axes of the conventional cell. Valleys with a barrier of under 15 meV between them count as one. Where two bands cross, the interpolation can make the crossing look like a valley.", "The sums count the calculated bands' states within 1.2 eV of the band edges, with BoltzTraP2's limit on the Fermi function's argument (fd._FD_XMAX) set to 60. For the second set, our script finds the mean squared velocity at each energy in bins of 0.005 meV, on up to eight randomly shifted k-meshes.", "BoltzTraP2 interpolated the bands from 698 k-points that symmetry leaves distinct, and misses further points near the edges by about 1 meV. The crystal's lattice planes lie up to 9.6 Å apart, so each k-point near a band edge was put on a line of 12 across the zone, at right angles to those planes. As a check, the sums were repeated with lines of half as many, and with a Fourier series that is smoother from one line to the next, each time with other random shifts. That changes the given tables of Seebeck coefficients and conductivities by 4% or less, with a coefficient's size taken as at least 86 μV/K and at most 500.", "The highest power factor is sought among the dopings of 10¹⁷ to 10²¹ per cm³ that give the coefficient the carriers' own sign, and leave the Fermi level within 0.5 eV of the gap. At 600 and 900 K it is still rising at one of those limits."]}, "run_times": {"this_property": ["r²SCAN+SOC single point with band energies, 7 runs (28 atoms, 24 k-points): from 22 s (bands at 6 k-points) to 1.9 min (bands at 84 k-points) on 16 vCPUs, summing to 6.4 min.", "Gaussian-process model of a hybrid's correction to the bands, 4 runs: 2 to 3 s each on 4 vCPUs (AMD EPYC), summing to 10 s.", "HSE06+SOC single point with band energies, 4 runs (28 atoms, 12 k-points, light settings): from 1.9 min (bands at 9 k-points) to 3.1 min (bands at 12 k-points) on 32 vCPUs (Intel Xeon), summing to 10 min.", "r²SCAN+SOC single point with band energies, 6 runs (28 atoms, 24 k-points): from 91 s to 3.6 min (both of those: bands at 78 k-points) on 16 vCPUs (Intel Xeon), summing to 15 min.", "BoltzTraP2, band interpolation and Boltzmann transport, 3 runs (28 atoms, 22 bands): from 24 s (440 irreducible k-points) to 32 s (698 irreducible k-points) on 4 vCPUs (AMD EPYC), summing to 88 s.", "BoltzTraP2, band interpolation and search for valleys (28 atoms, 22 bands, 234 irreducible k-points): 3 s on 4 vCPUs (AMD EPYC).", "Together these used 11 vCPU-hours."]}}